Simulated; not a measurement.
{"material": "GaN with Zn on 12.5% of the cation sites and Ti on 12.5% of the cation sites, stress-free", "series": ["GaN with 6 X on cation sites and 6 Ti on cation sites, in a cell of 48 formula units, stress-free: the element X changes", "GaN with n Zn on cation sites and n Ti on cation sites, in a cell of 48 formula units, stress-free: the number n changes", "GaN with 6 Zn on cation sites and 6 X on cation sites, in a cell of 48 formula units, stress-free: the element X changes"], "method": "Plane-wave PAW DFT in our DFT code, with static nuclei, in a neutral periodic cell of 48 formula units, Ga36Zn6Ti6N48. Structures were searched with the learned potential PET-MAD, which also proposed the steps, and relaxed on r²SCAN+rVV10's forces at the k-point (¼, ¼, ¼). Values in r²SCAN, PBEsol and LDA are each relaxed again in that functional, on its own lattice, and HSE06's are single points on the r²SCAN+rVV10 structures. Energies, gaps and charges are taken on four k-points that include Γ, after a search for lower electronic states, which also tries spin in the main method, and in the others if the gap is narrow. A gap is between the last filled and the first empty level there, a defect's included. The smooth cutoff is centred at 570 eV, or 510 eV in HSE06. The cell's size and c/a are free, and it keeps its hexagonal shape. The cations are in one fixed quasi-random arrangement. Coordinations are Hoppe's effective ones, with their weighted bond lengths. The dopants' and vacancies' sites aren't searched again in the reversed state, so it can differ in energy. Uniform reversal is a climbing elastic band on which the columns of atoms along c are held in step. The atoms are otherwise free. A barrier is its top over the starting state. That top wasn't tested for a second unstable direction, so a lower way may lie beside it. The polarisation is half the charge that a reversal moves along c, by Berry phases. Those phases, and the images' and the reversed state's energies, are at (¼, ¼, ¼). The steepest slope is the field along c at which the band's own path would run downhill throughout. Nothing is relaxed in a field, so it only estimates the intrinsic coercive field. Real films switch by nuclei and moving walls, at lower fields. The free path holds no atoms, and its barrier depends on the cell's size. It was searched with PET-MAD, on which its way between the saddles rests. The other methods have only the saddle that is highest in the main one.", "known_errors": ["The checks against measurements give mean differences, for r²SCAN+rVV10 unless another method is named. Our marks were set beforehand. A value's is in brackets, and changes between compositions or stresses have to be within 50% of their size, with 80% going the right way.", "The polarisation, against the remanent one of AlScN, AlBN, AlYN, AlGdN, GaScN and ZnMgO films: 7% off on 15 values (mark 10%); the changes are 37% off; 6 of 6 go the right way. This met our marks.", "The steepest slope of a uniform reversal's energy against its polarisation, in stress-free cells, against alloy films' coercive fields: 4.0 times as large on 9 values (mark 50%). This missed our marks. In clamped AlScN it's 6 times. Films switch by nuclei and moving walls.", "That slope's relative changes, against those of coercive fields: the changes are 39% off; 12 of 14 go the right way. This met our marks.", "Barriers have no measured values. Other dopants weren't checked, nor the effects of vacancies.", "VASP's r²SCAN+rVV10 differs by 1% on 6 barriers (of 228 meV per formula unit on average).", "In undoped crystals, on 24 barriers (of 409 meV per formula unit on average), the differences from the RPA are 3% for r²SCAN+rVV10, 4% for r²SCAN, 8% for PBEsol, 4% for LDA and 2% for HSE06.", "The free path is searched twice, the second time harder, and the lower sound one is kept. ", "Our DFT code warns that the Berry phases' mesh is coarse, but 2×2×4 k-points changed 7 polarisations by 0.2% at most.", "Another quasi-random arrangement of the dopants changed 12 uniform barriers by 4% on average, and 19 meV per formula unit at most."], "starting_state": {"r²SCAN+rVV10": {"a_A": 3.204, "c_A": 5.175, "c_over_a": 1.615, "mean_u": 0.3789, "least_and_most_buckling_of_a_column_A": [0.56, 0.68], "volume_per_cation_site_A3": 23.01, "by_element": {"Ga": {"coordination": 3.9, "bond_A": 1.944, "bader_charge_e": 1.66}, "Ti": {"coordination": 3.9, "bond_A": 1.926, "bader_charge_e": 2.04}, "Zn": {"coordination": 3.9, "bond_A": 2.02, "bader_charge_e": 1.12}, "N": {"coordination": 3.9, "bond_A": 1.95, "bader_charge_e": -1.64}}}, "gap_eV": {"r²SCAN+rVV10": 1.49, "HSE06": 2.39}}, "uniform_reversal": {"by the layered hexagonal structure": {"motion": "Each buckled layer flattens, and buckles the other way.", "barrier_meV_per_formula_unit": {"r²SCAN+rVV10": 330.7, "r²SCAN": 338.9, "PBEsol": 311.5, "LDA": 321.2, "HSE06": 335.9}, "polarisation_uC_per_cm2": {"r²SCAN+rVV10": 130.9, "r²SCAN": 130.3, "PBEsol": 130.7, "LDA": 133.3}, "steepest_slope_as_a_field_there_and_back_MV_per_cm": {"r²SCAN+rVV10": [28.8, 29.5], "r²SCAN": [29.3, 30.1], "PBEsol": [26.8, 27.7], "LDA": [28.0, 28.8]}, "reversed_state's_energy_meV_per_formula_unit": {"r²SCAN+rVV10": -1.3, "r²SCAN": -1.2, "PBEsol": -1.3, "LDA": -1.4}, "r²SCAN+rVV10": {"anions'_mean_travel_against_the_cations_A": 1.254, "effective_charge_of_an_anion_over_that_travel_e": -3.0, "images": {"charge_switched_uC_per_cm2": [0.0, 6.9, 18.3, 36.9, 63.6, 96.1, 131.4, 165.6, 197.7, 224.7, 243.4, 254.8, 261.8], "energy_meV_per_formula_unit": [0.0, 17.4, 64.5, 136.1, 223.7, 300.1, 330.8, 301.8, 226.9, 138.3, 65.0, 16.5, -1.3], "largest_force_left_eV_per_A": 0.04}}, "top": {"r²SCAN+rVV10": {"a_A": 3.331, "c_A": 4.647, "c_over_a": 1.395, "mean_u": 0.5007, "least_and_most_buckling_of_a_column_A": [-0.02, 0.01], "volume_per_cation_site_A3": 22.33, "by_element": {"Ga": {"coordination": 3.6, "bond_A": 1.95, "bader_charge_e": 1.7}, "Ti": {"coordination": 4.1, "bond_A": 1.965, "bader_charge_e": 2.06}, "Zn": {"coordination": 3.7, "bond_A": 2.02, "bader_charge_e": 1.15}, "N": {"coordination": 3.7, "bond_A": 1.959, "bader_charge_e": -1.68}}}, "gap_eV": {"r²SCAN+rVV10": 1.37, "HSE06": 2.39}}}}, "lowest_free_path_found": {"search": "PET-MAD relaxed 10 paths, towards 1 reversed state. The one that was kept, by its r²SCAN+rVV10 top, began as the route by the layered hexagonal structure, taken by single columns. It has 20 high summits in PET-MAD, of which r²SCAN+rVV10 refined 1.", "barrier_meV_per_formula_unit": {"r²SCAN+rVV10": 97.5, "r²SCAN": 92.1, "PBEsol": 91.1, "LDA": 97.3, "HSE06": 88.5}, "r²SCAN+rVV10": {"barrier_eV_per_cell": 4.68, "barrier_over_the_lowest_uniform_one": 0.29, "columns_at_the_top": {"under a fifth of the way": 16, "on their way": 1, "over four fifths of the way": 7}}, "top": {"r²SCAN+rVV10": {"a_A": 3.219, "c_A": 5.236, "c_over_a": 1.626, "mean_u": 0.4548, "least_and_most_buckling_of_a_column_A": [-0.69, 0.68], "volume_per_cation_site_A3": 23.5, "by_element": {"Ga": {"coordination": 3.9, "bond_A": 1.939, "bader_charge_e": 1.67}, "Ti": {"coordination": 3.9, "bond_A": 1.926, "bader_charge_e": 2.04}, "Zn": {"coordination": 3.8, "bond_A": 2.015, "bader_charge_e": 1.12}, "N": {"coordination": 3.9, "bond_A": 1.945, "bader_charge_e": -1.65}}}, "gap_eV": {"r²SCAN+rVV10": 1.58, "HSE06": 2.49}}}, "changes": {"from": "GaN, stress-free", "the barrier to uniform reversal by the layered hexagonal structure, in meV per formula unit": {"r²SCAN+rVV10": -159.5, "r²SCAN": -156.5, "PBEsol": -156.6, "LDA": -165.8, "HSE06": -153.8, "methods_agree_on_the_sign": "yes"}, "the barrier on the lowest free path found, in meV per formula unit": {"r²SCAN+rVV10": -28.7, "r²SCAN": -27.9, "PBEsol": -27.4, "LDA": -29.3, "HSE06": -27.9, "methods_agree_on_the_sign": "yes"}, "the polarisation that reverses by the layered hexagonal structure, in μC/cm²": {"r²SCAN+rVV10": -3.3, "r²SCAN": -3.2, "PBEsol": -3.0, "LDA": -3.3, "methods_agree_on_the_sign": "yes"}}, "r²SCAN+rVV10_structure_at_the_top_by_the_layered_hexagonal_structure": {"cell_A": [[9.993, 0.0, 0.0], [0.0, 11.539, 0.0], [0.0, 0.0, 9.293]], "fractional_positions": {"Ga": "0.0007 0.9999 0.9710; 0.1681 0.2494 0.9636; 0.0029 0.1662 0.2186; 0.1684 0.4142 0.2142; 0.9971 0.9984 0.4682; 0.1674 0.2484 0.4744; 0.0006 0.1662 0.7201; 0.1629 0.4150 0.7231; 0.9988 0.5002 0.9688; 0.0005 0.6683 0.2220; 0.1701 0.9199 0.2317; 0.9986 0.4993 0.4697; 0.1656 0.7502 0.4772; 0.9977 0.6667 0.7173; 0.1676 0.9189 0.7082; 0.3347 0.1662 0.2252; 0.4978 0.4134 0.2188; 0.5002 0.2496 0.4811; 0.3338 0.5025 0.9526; 0.5032 0.7497 0.9560; 0.4983 0.9206 0.2108; 0.5016 0.7534 0.4840; 0.5004 0.9200 0.7288; 0.8339 0.2482 0.9646; 0.6641 0.1653 0.2173; 0.6653 0.9979 0.4671; 0.8322 0.2472 0.4747; 0.6669 0.1635 0.7228; 0.8349 0.4153 0.7199; 0.6656 0.4999 0.9571; 0.8321 0.7510 0.9683; 0.8328 0.9210 0.2121; 0.6669 0.4986 0.4823; 0.8336 0.7531 0.4711; 0.6712 0.6682 0.7181; 0.8326 0.9198 0.7272", "Ti": "0.1646 0.7532 0.9629; 0.4972 0.2500 0.9568; 0.3342 0.6652 0.2187; 0.3323 0.4998 0.4858; 0.8332 0.4139 0.2191; 0.6668 0.6663 0.2223", "Zn": "0.3323 0.0004 0.9662; 0.3376 0.0013 0.4738; 0.3323 0.1613 0.7110; 0.5008 0.4156 0.7204; 0.3334 0.6707 0.7212; 0.6663 0.9984 0.9718", "N": "0.0016 0.0005 0.2175; 0.1654 0.2514 0.2186; 0.9989 0.1659 0.4676; 0.1651 0.4183 0.4678; 0.0004 0.0012 0.7223; 0.1613 0.2524 0.7199; 0.0000 0.1675 0.9718; 0.1672 0.4203 0.9696; 0.0006 0.4995 0.2195; 0.1681 0.7494 0.2109; 0.9998 0.6654 0.4642; 0.1602 0.9123 0.4686; 0.9975 0.5009 0.7196; 0.1601 0.7507 0.7305; 0.9968 0.6656 0.9759; 0.1588 0.9096 0.9725; 0.3316 0.0009 0.2154; 0.5021 0.2504 0.2096; 0.3347 0.1746 0.4580; 0.5004 0.4183 0.4601; 0.3326 0.9928 0.7250; 0.5048 0.2478 0.7316; 0.3346 0.1749 0.9804; 0.4978 0.4220 0.9793; 0.3316 0.5002 0.2301; 0.5021 0.7466 0.2217; 0.3328 0.6673 0.4541; 0.5038 0.9120 0.4618; 0.3273 0.4997 0.7067; 0.5078 0.7498 0.7195; 0.3364 0.6662 0.9857; 0.5019 0.9092 0.9781; 0.6678 0.0014 0.2336; 0.8338 0.2504 0.2191; 0.6661 0.1691 0.4691; 0.8329 0.4155 0.4593; 0.6676 0.9999 0.7057; 0.8336 0.2511 0.7209; 0.6678 0.1701 0.9717; 0.8324 0.4167 0.9804; 0.6672 0.4980 0.2207; 0.8326 0.7511 0.2208; 0.6678 0.6644 0.4587; 0.8344 0.9156 0.4690; 0.6741 0.5034 0.7192; 0.8344 0.7508 0.7194; 0.6682 0.6641 0.9823; 0.8381 0.9139 0.9706"}}, "run_times": ["one route's r²SCAN+rVV10 relaxations and elastic bands in our DFT code, with starts and steps from PET-MAD (96 atoms): 795 s on 8 vCPUs (AMD EPYC).", "a search for paths with PET-MAD, and its r²SCAN+rVV10 saddles in our DFT code, 2 runs (96 atoms): 2,317 to 4,192 s each on 16 vCPUs (AMD EPYC).", "r²SCAN+rVV10 single points in our DFT code, with a search for lower electronic states and Bader charges (96 atoms): 733 s on 16 vCPUs (AMD EPYC).", "the phases, bands and saddle relaxed again in r²SCAN, in our DFT code, with steps from PET-MAD (96 atoms): 708 s on 8 vCPUs (AMD EPYC).", "r²SCAN single points in our DFT code, with a search for lower electronic states (96 atoms): 226 s on 16 vCPUs (AMD EPYC).", "the phases, bands and saddle relaxed again in PBEsol, in our DFT code, with steps from PET-MAD (96 atoms): 497 s on 8 vCPUs (AMD EPYC).", "PBEsol single points in our DFT code, with a search for lower electronic states (96 atoms): 72 s on 16 vCPUs (AMD EPYC).", "the phases, bands and saddle relaxed again in LDA, in our DFT code, with steps from PET-MAD (96 atoms): 478 s on 8 vCPUs (AMD EPYC).", "LDA single points in our DFT code, with a search for lower electronic states (96 atoms): 51 s on 16 vCPUs (AMD EPYC).", "HSE06 single points in our DFT code, with a search for lower electronic states (96 atoms): 53 s on one H200.", "r²SCAN+rVV10 single points in our DFT code, with a search for lower electronic states and Berry phases (96 atoms): 529 s on 16 vCPUs (Intel Xeon).", "r²SCAN single points in our DFT code, with a search for lower electronic states and Berry phases (96 atoms): 358 s on 16 vCPUs (AMD EPYC).", "PBEsol single points in our DFT code, with a search for lower electronic states and Berry phases (96 atoms): 102 s on 16 vCPUs (AMD EPYC).", "LDA single points in our DFT code, with a search for lower electronic states and Berry phases (96 atoms): 93 s on 16 vCPUs (AMD EPYC)."]}